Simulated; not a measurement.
{"formula": "IrIBr6", "space_group": "C2/m", "property": "electric field gradients and quadrupole couplings", "method": {"name": "r²SCAN+rVV10", "program": "dft", "known_error": "These runs use's own PAW data, which differ from the ground state's."}, "notes": ["The gradients are for atoms at rest. Vzz is the tensor's principal value of largest size. A coupling is the size of eQVzz/h, for the isotope's tabulated quadrupole moment Q (Stone, IAEA, INDC(NDS)-0833, 2021). A site's number counts its element's sites in the structure's order.", "Spin–orbit coupling is left out, which can move the gradients at and beside Ir and I. In our tests it moved some heavy elements' by next to nothing, and Bi's in Bi₂Se₃ by over half."], "caution": "Some of these results are doubtful; see the notes after them.", "structure": {"cell": {"a": 6.146, "b": 11.037, "c": 8.071, "beta": 88.87}, "sites": [["Ir", "2a", 0, 0, 0], ["I", "2c", 0, 0, 0.5], ["Br", "4i", 0.2679, 0, 0.766], ["Br", "8j", 0.2108, 0.156, 0.1415]], "relaxed_in": "r²SCAN+rVV10", "starting_structure": "a calculated one from the Alexandria database"}, "values": {"sites": {"Ir": {"Vzz_1e21_V_per_m2": -10.4, "asymmetry": 0.97, "isotope": "191Ir", "quadrupole_coupling_size_MHz": 205, "highest_NQR_line_MHz": 118}, "I": {"Vzz_1e21_V_per_m2": 150, "asymmetry": 0.01, "isotope": "127I", "quadrupole_coupling_size_MHz": 2494, "highest_NQR_line_MHz": 748}, "Br1": {"Vzz_1e21_V_per_m2": -48.2, "asymmetry": 0.46, "isotope": "79Br", "quadrupole_coupling_size_MHz": 360, "highest_NQR_line_MHz": 186}, "Br2": {"Vzz_1e21_V_per_m2": -41.5, "asymmetry": 0.71, "isotope": "79Br", "quadrupole_coupling_size_MHz": 310, "highest_NQR_line_MHz": 167}}}, "ground_state": {"method": "r²SCAN+rVV10", "program": "dft", "energy_above_hull_meV_per_atom": 105, "magnetic_order": "none"}, "notes_on_the_results": {"notes": ["By Löwdin's projections in the DFT code, Ir's d orbitals hold 7.63 electrons, and dxy + dx²−y² − (dxz + dyz)/2 − dz² is −0.11, with z along the axis of Vzz. These counts move charge from anions to cations, so they compare only between sites with like neighbours, and to about 0.03 electron. A positive imbalance makes Vzz more positive, but uneven p orbitals, which aren't counted, often outweigh it.", "The gradient at Ir is less sure than the known error says.", "At I, Br1 and Br2, a coarser mesh of k-points may change the gradient by up to a quarter, or by 0.04 × 10²¹ V/m² where it is small.", "Where the asymmetry is near 1, Vzz's sign and axis say little.", "The remaining notes are on the crystal's structure and ground state.", "In our runs, under 1% of the halogen-rich crystals that began from a measured structure were metals without moments. So the real crystal may distort, split its valences or take moments, and have a gap, though HSE06 seldom opened one in such a metal's own structure."]}, "run_times": {"this_property": ["r²SCAN+rVV10 single point with electric field gradients (8 atoms, 1,600 k-points): 32 s on 16 vCPUs (Intel Xeon).", "r²SCAN+rVV10 single point with electric field gradients on a coarser k-mesh as a check (8 atoms, 756 k-points): 1.8 min on 4 vCPUs (Intel Xeon).", "r²SCAN+rVV10 single point (8 atoms, 384 k-points): 14 s on 16 vCPUs (Intel Xeon).", "Together these used 19 vCPU-minutes."]}}